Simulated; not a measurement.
{"formula": "Cr3Rh3Ir2", "space_group": "Immm", "property": "optical response and colour of a metal", "method": {"name": "r²SCAN", "program": "dft", "known_error": "In our tests on 21 metals, its reflectance near 633 nm missed the measured one by 4 percentage points in the median, but by 19 to 28 in copper, TiN and AuAl₂, and in an earlier test by 38 in VN."}, "notes": ["The spectrum is that of independent particles, without local fields or spin–orbit coupling. The free electrons' damping isn't calculated, but taken as 0.1 eV. The transitions between bands are smeared by 0.1 eV, and their lifetimes, which would smooth peaks and dips, are left out.", "A reflectance is a flat surface's at normal incidence, and the colour is that of its mirror reflection in daylight. They and ε are means over polarisations. The film is free-standing and has that mean ε, and the sunlight is AM1.5G. The sphere is far smaller than the wavelength, and a value for a range is a mean over photon energy. The dip is the lowest clear local minimum from 390 to 750 nm, and its place is only rough.", "These are the figures of the magnetic order that is given, and can change much with that order. The plasma energy and colour can be far off if the moments are false.", "The lowest plasmon is taken as the first energy at which ε₁ rises through zero with an ε₂ under 2, or under 5 if that zero is sharp.", "The remaining notes are on the crystal's structure and ground state.", "r²SCAN puts the magnetic metals Cr, Fe and Co too low in energy beside many of their compounds, so one that has been made can seem unstable, most of all where that element is among its competing phases.", "r²SCAN can give a metal moments that are too large, or that the real one lacks, and can choose the wrong order.", "r²SCAN's large moments on Cr made several metals' volumes over 5% too large in our tests."], "values": {"unscreened_plasma_energy_of_free_electrons_eV": 4.66, "least_unscreened_plasma_energy_over_polarisations_eV": 3.77, "polarisation_of_plasmon_and_onset": "along b", "lowest_plasmon_eV": null, "interband_onset_eV": null, "reflectance_percent": {"450 nm": 65, "550 nm": 64, "633 nm": 66, "650 nm": 67}, "permittivity_at_633_nm": {"ε1": -8.1, "ε2": 35}, "dip_in_reflectance": {"wavelength_nm": 510, "reflectance_percent": 62}, "interband_ε2": {"0.5 eV": 117, "0.75 eV": 95, "1 eV": 72, "1.25 eV": 56, "1.5 eV": 46, "2 eV": 34, "3 eV": 27, "5 eV": 6.8}, "plasmonic_quality_−ε1/ε2_at_633_nm": 0.23, "colour_CIELAB": {"L*": 84, "a*": 2, "b*": 0, "C*": 2}, "sunlight_absorbed_by_an_opaque_piece_percent": 31, "daylight_through_a_10_nm_film_percent": 12, "width_of_hyperbolic_range_eV": 0.0, "absorption_of_a_small_sphere_in_water_um2_per_um3": {"400 to 700 nm": 8.4, "700 to 1350 nm": 2.8}, "mean_interband_ε2_from_800_to_2500_nm": 74}, "structure": {"cell": {"a": 3.759, "b": 3.819, "c": 15.276}, "sites": [["Cr", "2a", 0, 0, 0], ["Cr", "4j", 0.5, 0, 0.3732], ["Rh", "2c", 0.5, 0.5, 0], ["Rh", "4j", 0.5, 0, 0.125], ["Ir", "4i", 0, 0, 0.2515]], "relaxed_in": "r²SCAN", "starting_structure": "a calculated one from the Alexandria database"}, "ground_state": {"method": "r²SCAN", "program": "dft", "energy_above_hull_meV_per_atom": 46, "magnetic_order": "ferrimagnetic"}, "notes_on_the_results": {"notes": ["The free electrons' plasma energy is 4.66 eV (5.0 along a, 5.1 along b and 3.8 along c). The plasmon is given for light polarised along b, where the crystal conducts best. That polarisation's ε₁ first rises through zero at 10.02 eV, but with an ε₂ of 2.2 that is too damped to count as a plasmon. With such a loss a zero counts only if its width is under a fifth of its energy, and this one's width is 8.38 eV. That polarisation has no plasmon up to 24 eV.", "For light polarised along b, the ε₂ of the transitions between bands is already over 1 at 0.3 eV, the lowest energy that is looked at, so no onset is given.", "At 633 nm, depending on the polarisation, it reflects 63% along a, 68% along b and 68% along c, a contrast of 5 points.", "The absorption of a small sphere of it in water has no strong, clear peak between 0.5 and 5 eV, but rises to 62 μm² per μm³ by 5 eV. The sphere's plasmon needs ε₁ near −3.5 and a small ε₂.", "From 0.39 eV to 0.86 eV, ε₁ is negative for one polarisation and positive for another, and that is the widest of several such stretches. But to count as hyperbolic it has to be larger in size than ε₂ in both, and no such range is 0.05 eV wide. Within that stretch it comes nearest at 0.72 eV, where ε is −32 + 93i along a, −32 + 106i along b and 16 + 109i along c."]}, "run_times": {"this_property": ["r²SCAN single point with independent-particle optics (8 atoms, 800 k-points, 400-point k-mesh for the optics, 142 bands, k·p interpolation between the k-points, spin-polarised): 65 s on 16 vCPUs (AMD EPYC)."]}}